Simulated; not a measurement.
{"material": "amorphous Ta₈₂Ti₁₈ oxide", "nominal_atomic_percent": {"O": 70.67, "Ta": 24.05, "Ti": 5.28}, "how_its_cells_were_made": "The learned potential PET-MAD-S 1.6 cooled 6 melts of about 100 atoms (starting temperature 4000 to 4300 K) at 89 to 94 K/ps, with its pressure corrected to DFT's, to 45% of their starting temperature, and then to 300 K in a few ps. VASP, in r²SCAN+rVV10 without spin, then relaxed each glass's atoms and volume at 0 K. Springs kept the hot anions from pairing. So fast a quench leaves more disorder than a real glass has, and the composition may really crystallise or unmix.", "cell": "Number 6 of 6. One cell's values scatter about the glass's.", "atoms_in_the_cell": {"O": 70, "Ta": 24, "Ti": 5}, "structure": {"method": "A learned potential's quench, last relaxed in r²SCAN+rVV10 by our DFT code.", "cubic_cell_side_angstrom": 10.979, "positions_angstrom": {"O": [[2.14, 8.96, 10.03], [6.12, 10.46, 2.28], [6.71, 7.09, 9.66], [1.57, 10.83, 2.64], [8.06, 8.56, 7.97], [8.85, 2.9, 5.23], [4.64, 4.79, 9.15], [0.12, 2.76, 9.4], [1.94, 10.92, 5.73], [7.9, 0.12, 7.61], [2.33, 2.54, 7.37], [0.15, 4.11, 0.91], [10.2, 7.01, 6.31], [7.44, 1.93, 2.18], [10.85, 9.16, 1.03], [4.33, 1.1, 5.72], [7.05, 5.82, 2.34], [6.51, 3.69, 3.72], [5.61, 3.18, 1.09], [5.56, 4.53, 6.25], [5.53, 7.97, 0.77], [5.61, 0.78, 8.23], [6.84, 5.24, 0.06], [0.38, 2.09, 5.77], [1.32, 5.92, 2.38], [3.16, 8.72, 1.72], [8.38, 8.45, 10.92], [6.73, 2.2, 6.55], [8.79, 1.34, 10.16], [3.39, 5.45, 4.4], [5.7, 6.82, 4.68], [0.08, 1.01, 0.61], [7.51, 8.18, 2.46], [0.41, 4.3, 3.89], [9.11, 4.14, 2.85], [1.9, 4.53, 9.8], [3.73, 9.77, 4.11], [8.6, 3.54, 0.43], [10.39, 1.46, 3.12], [9.98, 9.62, 6.24], [10.51, 9.16, 9.23], [1.06, 8.32, 4.48], [4.98, 9.17, 9.4], [8.99, 2.39, 7.85], [1.63, 8.88, 7.22], [6.2, 0.91, 10.54], [9.74, 6.8, 3.6], [2.95, 4.18, 1.64], [7.87, 5.16, 7.79], [5.69, 9.57, 6.73], [6.8, 3.32, 9.22], [5.57, 6.72, 7.53], [4.22, 1.24, 2.4], [8.04, 5.49, 5.25], [9.93, 6.52, 9.2], [8.06, 8.44, 4.8], [3.37, 6.63, 10.93], [10.77, 4.33, 7.32], [3.95, 10.65, 0.34], [9.86, 9.78, 3.64], [3.09, 5.13, 7.16], [10.96, 0.36, 8.08], [7.08, 0.03, 4.7], [3.8, 2.31, 9.66], [3.59, 7.76, 6.05], [9.31, 6.42, 0.99], [0.71, 6.76, 0.08], [2.88, 0.08, 8.6], [8.7, 10.74, 1.76], [2.54, 2.69, 4.22]], "Ta": [[2.46, 9.11, 5.41], [3.09, 3.79, 8.62], [6.43, 5.22, 9.11], [9.65, 5.75, 7.58], [7.14, 3.75, 5.41], [3.36, 10.51, 2.4], [6.0, 0.46, 6.22], [7.25, 3.88, 1.72], [10.14, 8.27, 4.86], [10.32, 5.42, 2.28], [10.19, 2.55, 10.96], [7.17, 7.14, 0.68], [10.63, 10.8, 2.06], [1.35, 10.0, 8.61], [10.19, 7.93, 10.71], [5.88, 1.27, 1.41], [3.8, 8.54, 10.95], [4.33, 5.98, 6.02], [7.45, 1.62, 8.88], [2.0, 5.48, 0.48], [6.19, 8.4, 8.13], [7.73, 9.96, 3.17], [2.3, 4.37, 3.39], [7.38, 6.79, 4.04]], "Ti": [[2.47, 1.66, 5.75], [9.32, 9.97, 7.82], [10.7, 2.37, 7.59], [4.37, 0.6, 9.6], [10.36, 2.75, 4.34]]}}, "density": {"method": "The volume that VASP's r²SCAN+rVV10 gave after the learned potential's quench.", "known_error": "It was 4% from the measured density (root mean square) in 45 oxide glasses and dense films.", "g_per_cm3": 7.15}, "thermal_conductivity": {"method": "Calculated by the harmonic theory of Allen and Feldman, in r²SCAN+rVV10 without spin, by our plane-wave PAW DFT code. That relaxed the cell's atoms again at its volume, to 0.003 eV/Å, and found its force constants by perturbation theory, at 500 eV and Γ. They were interpolated to 4×4×4 wavevectors, with the long-ranged forces of the Born charges. A mode's diffusivity sums its couplings to the others by the heat flux, and we gave that sum's delta function a Gaussian's standard deviation of 1.1 meV, which is four spacings of the lower half of the modes. The modes have Bose–Einstein statistics, and the structure is frozen at every temperature. Anharmonicity, the long free paths of sound waves, any electrons' heat and a film's interfaces are left out.", "known_error": "It usually reads low, and it failed its check on films. For about 55 bulk oxide glasses at room temperature, it gave a median 0.8 of the measured value, and 0.65 to 1.1 for eight in ten. About a quarter of those were measured as diffusivities, which we multiplied by our own heat capacities. For 19 oxide and nitride films the median was 0.8 too, but that range was 0.5 to 1.6, and it predicted the changes between one laboratory's films no better than assuming none. In–Zn and In–Ga–Zn oxides read 0.45 to 0.75, and no oxide of Hf or Zr could be checked. Other temperatures are nearly unchecked, and the cold values can be much lower still, as Si₃N₄'s was at 100 K.", "at_300_k_w_per_m_k": 0.744, "along_x_y_and_z_at_300_k_w_per_m_k": [0.691, 0.767, 0.775], "by_temperature_w_per_m_k": {"100 K": 0.391, "150 K": 0.527, "200 K": 0.623, "250 K": 0.693, "300 K": 0.744, "400 K": 0.812, "500 K": 0.852, "600 K": 0.876}}, "dielectric_response": {"method": "Perturbation theory in r²SCAN+rVV10 by our DFT code, on a shifted 2×2×2 mesh, with the ions' part from the harmonic modes at Γ. One soft mode can dominate that part in a cell.", "known_error": "These weren't themselves checked against measurements. In 356 oxide cells both constants were a median 2% above those of a method in VASP, whose static constant erred by about 25% against measured oxides. That one was 1.6 to 1.8 times too high for five of nine films with much La or Zr, and only 0.4 to 0.6 of the four highest measured constants, those of Nb₂O₅, SrTa₂O₆, LaLuO₃ and a bismuth borate.", "electronic_dielectric_constant": 4.55, "static_dielectric_constant": 22.9, "mean_born_charges_e": {"O": -2.58, "Ta": 6.42, "Ti": 5.3}}, "run_times": ["r²SCAN+rVV10 relaxation, perturbation theory with a field and Allen–Feldman sums in our DFT code (99 atoms): 598 s on 16 vCPUs (AMD EPYC)."]}